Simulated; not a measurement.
{"formula": "Hf5Al3", "space_group": "P6_3/mcm", "property": "a calculation that gave no result", "of": {"calculation": "magnetocrystalline anisotropy", "settings": {"functional": "r2SCAN", "self-consistent": false}}, "method": {"name": "magnetocrystalline anisotropy, for the crystal as relaxed in r²SCAN", "program": "dft"}, "caution": "The crystal's structure or ground state is in some doubt; see the notes after the results.", "structure": {"cell": {"a": 8.088, "c": 5.683}, "sites": [["Hf", "4d", "1/3", "2/3", 0], ["Hf", "6g", 0.239, 0, 0.25], ["Al", "6g", 0.6037, 0, 0.25]], "relaxed_in": "r²SCAN", "starting_structure": "a calculated one from the Materials Project"}, "ground_state": {"method": "r²SCAN", "program": "dft", "energy_above_hull_meV_per_atom": 49, "magnetic_order": "ferromagnetic", "kind_of_order_is_decided_in_this_method": false}, "notes_on_the_results": {"notes": ["The anisotropy is not settled, since the spins' response to spin–orbit coupling could not be solved.", "The remaining notes are on the crystal's structure and ground state.", "Learned potentials relaxed some other structures of this formula and put them higher, and DFT didn't calculate them, so one may still be lower.", "The magnetic order is undecided, since the lowest states are too close to rank with confidence. DFT often gives a metal weak moments that the real one lacks, so this one's may not be real."]}, "run_times": {"this_calculation": ["r²SCAN single point with force-theorem magnetic anisotropy, stopped by an error (16 atoms, 175 k-points, spin-polarised): 59 s on 16 vCPUs (AMD EPYC)."]}}